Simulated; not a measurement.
{"material": "amorphous SiO₂/largely crystalline HfO₂ with an oxide layer of 75% Nb and 25% B", "family": "dipole layers between amorphous silica and largely crystalline hafnia", "design": {"dopant": "Nb", "codopant": "B", "share": 25}, "added_cations_1e14_per_cm2": {"B": 1.81, "Nb": 5.44}, "method": "Learned potentials made this structure. NEP89 quenched the two films, and PET-MAD relaxed them, and then, with every mass set to 25 u, melted the middle of the stack at 5000 K, held it at 3200 K for 4.5 ps, cooled it to 1400 K in 9 ps and then to 100 K, and relaxed it. r²SCAN at 500 eV (PAW, Γ point, dipole correction) then relaxed it for up to 12 steps, towards 0.12 eV/Å. Atoms tagged 0 stayed where the potentials put them, and those tagged 2 moved as one body. The undoped stacks' and crystalline oxides' values were calculated beforehand in the DFT code, with the same PAW files. A threshold shift is the vacuum step of a blank, which is the same stack with a layer of HfO₂, less this stack's.", "check_against_measurements": "This method missed its check: for six elements, differences between mean shifts were 0.32 V off, where 0.25 was allowed and predicting no change gives 0.44. That supports a large change's direction, and not its size. The other quantities are unchecked. No measured shift was compared for B. No measured shift was compared for Nb.", "limits": "There is no silicon channel, gate metal or fixed charge, and the layer was put at the interface by hand. The potentials have no explicit long-range electrostatics. PET-MAD's energies favour large dipoles more than r²SCAN's do, so it probably exaggerates differences between layers. The slab's free faces can set its gap. The melt's height is fixed by an assumed volume for each oxide, which the added thickness mostly repeats.", "note": "This is one small glass. Its step scatters from glass to glass by 0.6 to 1.2 V, depending on the layer, so only the mean of many is a prediction. A state's shares are as the DFT code divides it among the atoms, and another division would give other shares.", "zero_of_the_shifts": "The blank only adds HfO₂ to HfO₂, which should shift nothing, yet its vacuum step lies 0.26 ± 0.05 V from that of the stack with no layer, for an unknown cause. So the zero of these shifts is unsure by about that much, and those from the blank were mostly more negative than the measured ones. This layer's mean shift is negative from the blank and positive from the stack with no layer, so the calculation doesn't show which way it moves a threshold.", "threshold_shift_of_all_cells_V": {"mean": -0.247, "standard_error": 0.063, "cells": 122, "mean_from_the_stack_with_no_layer": 0.011}, "r2SCAN": {"vacuum_step_hafnia_less_silica_eV": -2.54, "slab_gap_eV": 3.065, "highest_filled_state_shares": {"O": 0.96, "Si": 0.02, "Hf": 0.02, "Nb": 0.0, "B": 0.0}, "lowest_empty_state_shares": {"O": 0.32, "Si": 0.0, "Hf": 0.06, "Nb": 0.62, "B": 0.0}, "threshold_shift_V": 0.763, "largest_force_left_eV_per_angstrom": 0.102, "dopants": {"B": {"effective_coordination_number": 2.97, "oxygen_bond_angstrom": 1.364, "share_of_its_oxygens_on_Si": 0.2, "share_of_its_oxygens_on_Hf": 0.2}, "Nb": {"effective_coordination_number": 4.76, "oxygen_bond_angstrom": 1.93, "share_of_its_oxygens_on_Si": 0.12, "share_of_its_oxygens_on_Hf": 0.62}}, "Si_O_Si_bridges": 44, "oxygens_on_one_Si": 8, "O_O_bonds": 0}, "structure_from_the_learned_potentials": {"cell_angstrom": [10.5, 10.5, 30.0], "elements": "O O Si O Si Si Si O O O O Si O O O O O O O Si O Si O Si O Si Si O O Si O Si O O O O O Si O O Si O Si Si O O Si O O O O Si Si O O O Si O Si O O O O O O O O Si O Si Si O O O O O Hf O O Hf Hf Hf O O Hf O O O O O Hf O O Hf Hf Hf Hf O O O O O Hf O Hf O O O Hf O O O O O O O Hf Hf Hf Hf Hf O Hf Hf O O O O O O Hf O O Hf O O O Hf O O Hf O O O O Nb O O Nb O Nb O O O O O O Nb O O Nb O O O O B O O B Nb", "tags": "10101110010010010110101010010010010000111011101000000100111001110110001011212111111121122221121212111121122121122222111111212111111121111221111111111111111111111111111111", "positions_angstrom": [[3.557, 1.356, 10.236], [4.858, 1.587, 7.796], [5.013, 6.918, 9.668], [4.294, 5.002, 6.874], [2.242, 3.644, 13.327], [4.484, 2.284, 14.427], [4.468, 7.887, 13.764], [9.667, 4.363, 6.279], [8.791, 8.791, 8.422], [1.627, 5.958, 11.198], [9.619, 6.216, 7.942], [8.195, 3.984, 6.9], [4.262, 5.951, 10.72], [8.882, 0.385, 5.328], [7.023, 5.058, 6.544], [10.098, 4.445, 10.313], [2.601, 3.229, 6.063], [4.476, 1.622, 12.884], [8.119, 2.494, 10.839], [2.325, 1.642, 6.164], [8.309, 0.488, 14.588], [7.65, 1.052, 6.173], [2.132, 2.623, 12.065], [9.894, 7.629, 8.679], [2.493, 0.054, 12.457], [5.708, 5.776, 7.131], [1.197, 8.036, 6.403], [9.638, 5.967, 12.368], [0.794, 8.129, 8.0], [0.125, 5.529, 6.848], [5.7, 8.209, 10.381], [8.999, 10.402, 8.428], [2.305, 1.253, 7.767], [3.386, 7.474, 12.604], [0.942, 1.291, 5.421], [7.701, 0.554, 7.725], [5.988, 5.991, 8.719], [3.509, 1.893, 8.674], [7.144, 10.322, 11.399], [7.778, 7.718, 11.776], [3.098, 6.077, 11.839], [0.524, 9.231, 5.55], [6.572, 8.784, 11.645], [3.212, 1.406, 11.853], [7.161, 5.74, 13.36], [8.339, 3.732, 8.496], [0.037, 5.871, 11.022], [3.242, 3.494, 8.683], [4.696, 9.592, 7.24], [5.389, 7.23, 6.47], [7.774, 2.646, 6.121], [4.857, 0.524, 6.538], [4.173, 8.086, 7.147], [7.686, 5.131, 10.83], [3.883, 7.493, 8.641], [3.593, 0.827, 5.555], [8.541, 3.928, 10.115], [2.312, 9.688, 18.147], [8.034, 6.135, 12.11], [1.544, 5.079, 7.508], [6.196, 0.616, 5.64], [9.357, 0.853, 12.484], [3.202, 4.872, 12.9], [10.111, 7.22, 10.205], [0.556, 6.672, 5.782], [9.25, 0.381, 9.929], [0.787, 8.483, 13.254], [10.387, 0.167, 5.908], [2.803, 8.039, 6.287], [2.924, 4.26, 7.278], [8.378, 0.907, 11.184], [10.269, 0.291, 7.518], [5.041, 2.785, 21.367], [8.462, 1.043, 21.897], [6.108, 4.542, 22.849], [7.075, 6.403, 16.484], [1.834, 6.288, 23.826], [5.019, 6.329, 21.513], [5.235, 4.504, 17.061], [1.518, 6.592, 20.041], [6.296, 5.214, 15.024], [1.847, 9.76, 20.069], [0.495, 0.763, 20.322], [8.441, 8.081, 21.833], [9.519, 1.04, 23.603], [7.3, 10.007, 16.479], [2.56, 2.836, 21.879], [6.107, 1.042, 22.856], [8.305, 2.79, 23.95], [3.163, 8.04, 23.787], [6.996, 6.294, 22.23], [2.113, 0.378, 15.89], [0.332, 8.422, 20.111], [1.834, 9.786, 23.829], [4.113, 8.07, 21.977], [6.997, 2.791, 22.231], [1.733, 2.567, 19.872], [8.303, 6.284, 23.946], [2.951, 2.87, 14.548], [2.654, 9.822, 22.016], [5.044, 4.729, 19.496], [3.075, 0.993, 20.094], [9.521, 4.54, 23.59], [2.003, 4.6, 16.508], [3.555, 0.924, 17.411], [3.159, 1.038, 23.776], [0.082, 2.782, 22.887], [3.749, 2.867, 18.267], [6.997, 9.792, 22.234], [8.484, 4.484, 21.848], [2.517, 6.172, 21.918], [8.302, 9.786, 23.956], [0.081, 6.288, 22.89], [0.081, 9.786, 22.899], [6.106, 8.042, 22.857], [0.794, 4.535, 24.663], [4.119, 4.556, 21.924], [4.106, 1.037, 21.929], [6.282, 6.194, 18.193], [8.905, 4.535, 19.768], [3.41, 4.999, 17.949], [10.155, 2.575, 15.806], [9.519, 8.04, 23.599], [8.791, 7.896, 19.756], [3.161, 4.542, 23.775], [2.016, 6.725, 18.117], [10.066, 6.094, 20.031], [3.014, 8.038, 20.252], [6.744, 2.339, 17.135], [8.165, 4.111, 15.383], [3.086, 8.229, 16.979], [5.129, 9.79, 21.324], [0.794, 1.04, 24.672], [9.114, 1.255, 19.909], [7.525, 6.199, 20.176], [5.56, 3.451, 14.448], [6.754, 8.099, 18.844], [1.833, 2.787, 23.824], [0.792, 8.034, 24.671], [9.21, 1.543, 17.93], [6.424, 9.938, 18.177], [2.263, 4.596, 19.708], [8.014, 9.981, 19.856], [5.429, 1.112, 18.838], [9.335, 7.53, 17.858], [0.353, 4.494, 15.772], [8.687, 8.703, 15.059], [7.461, 2.695, 20.144], [0.426, 0.945, 16.568], [1.524, 1.787, 17.935], [1.798, 9.637, 13.987], [4.553, 1.342, 15.754], [1.34, 8.266, 15.852], [10.154, 6.185, 15.498], [4.629, 9.58, 17.374], [7.45, 4.368, 18.311], [4.401, 6.822, 17.663], [9.984, 7.947, 16.2], [10.256, 3.092, 20.085], [4.9, 6.645, 14.66], [5.744, 3.057, 18.606], [10.153, 9.863, 16.991], [0.163, 0.369, 14.417], [5.643, 8.742, 13.001], [0.837, 4.17, 13.948], [9.437, 0.552, 13.789], [3.55, 8.828, 14.783], [9.831, 4.348, 17.635], [8.062, 9.899, 15.387], [8.432, 3.16, 16.885]]}, "structure_after_r2SCAN": {"cell_angstrom": [10.5, 10.5, 30.0], "elements": "O O Si O Si Si Si O O O O Si O O O O O O O Si O Si O Si O Si Si O O Si O Si O O O O O Si O O Si O Si Si O O Si O O O O Si Si O O O Si O Si O O O O O O O O Si O Si Si O O O O O Hf O O Hf Hf Hf O O Hf O O O O O Hf O O Hf Hf Hf Hf O O O O O Hf O Hf O O O Hf O O O O O O O Hf Hf Hf Hf Hf O Hf Hf O O O O O O Hf O O Hf O O O Hf O O Hf O O O O Nb O O Nb O Nb O O O O O O Nb O O Nb O O O O B O O B Nb", "tags": "10101110010010010110101010010010010000111011101000000100111001110110001011212111111121122221121212111121122121122222111111212111111121111221111111111111111111111111111111", "positions_angstrom": [[3.612, 1.312, 10.197], [4.858, 1.587, 7.796], [5.026, 6.932, 9.645], [4.294, 5.002, 6.874], [2.308, 3.651, 13.213], [4.525, 2.272, 14.323], [4.469, 7.917, 13.671], [9.667, 4.363, 6.279], [8.791, 8.791, 8.422], [1.638, 5.935, 11.179], [9.619, 6.216, 7.942], [8.195, 3.984, 6.9], [4.293, 5.967, 10.705], [8.882, 0.385, 5.328], [7.023, 5.058, 6.544], [10.106, 4.433, 10.319], [2.601, 3.229, 6.063], [4.494, 1.548, 12.823], [8.06, 2.553, 10.815], [2.325, 1.642, 6.164], [8.368, 0.642, 14.549], [7.65, 1.052, 6.173], [2.197, 2.613, 11.974], [9.894, 7.629, 8.679], [2.489, 0.016, 12.318], [5.708, 5.776, 7.131], [1.197, 8.036, 6.403], [9.632, 5.994, 12.34], [0.794, 8.129, 8.0], [0.125, 5.529, 6.848], [5.714, 8.232, 10.338], [8.999, 10.402, 8.428], [2.305, 1.253, 7.767], [3.358, 7.513, 12.536], [0.942, 1.291, 5.421], [7.701, 0.554, 7.725], [5.988, 5.991, 8.719], [3.509, 1.893, 8.674], [7.108, 10.383, 11.356], [7.832, 7.812, 11.692], [3.112, 6.093, 11.789], [0.524, 9.231, 5.55], [6.586, 8.83, 11.582], [3.242, 1.37, 11.784], [7.105, 5.841, 13.208], [8.339, 3.732, 8.496], [0.047, 5.866, 11.006], [3.242, 3.494, 8.683], [4.696, 9.592, 7.24], [5.389, 7.23, 6.47], [7.774, 2.646, 6.121], [4.857, 0.524, 6.538], [4.173, 8.086, 7.147], [7.713, 5.216, 10.741], [3.883, 7.493, 8.641], [3.593, 0.827, 5.555], [8.54, 3.962, 10.092], [2.223, 9.74, 17.919], [8.052, 6.223, 12.008], [1.544, 5.079, 7.508], [6.196, 0.616, 5.64], [9.338, 0.935, 12.396], [3.267, 4.887, 12.84], [10.138, 7.222, 10.2], [0.556, 6.672, 5.782], [9.234, 0.423, 9.911], [0.72, 8.491, 13.121], [10.387, 0.167, 5.908], [2.803, 8.039, 6.287], [2.924, 4.26, 7.278], [8.332, 0.972, 11.125], [10.269, 0.291, 7.518], [5.11, 2.851, 21.088], [8.521, 1.116, 21.629], [6.176, 4.615, 22.564], [7.096, 6.418, 16.274], [1.901, 6.361, 23.541], [5.092, 6.411, 21.24], [5.22, 4.554, 16.841], [1.538, 6.657, 19.805], [6.27, 5.237, 14.837], [1.848, 9.82, 19.847], [0.532, 0.85, 20.119], [8.5, 8.139, 21.556], [9.586, 1.112, 23.319], [7.227, 10.023, 16.27], [2.631, 2.885, 21.599], [6.174, 1.114, 22.571], [8.372, 2.862, 23.665], [3.231, 8.113, 23.502], [7.064, 6.367, 21.946], [2.137, 0.43, 15.706], [0.341, 8.491, 19.869], [1.902, 9.858, 23.544], [4.174, 8.144, 21.693], [7.065, 2.863, 21.946], [1.764, 2.639, 19.631], [8.37, 6.357, 23.661], [2.998, 2.885, 14.45], [2.733, 9.898, 21.751], [5.045, 4.79, 19.282], [3.116, 1.032, 19.792], [9.588, 4.613, 23.306], [1.974, 4.687, 16.261], [3.525, 0.964, 17.266], [3.227, 1.11, 23.492], [0.15, 2.854, 22.602], [3.74, 2.934, 18.055], [7.065, 9.864, 21.949], [8.555, 4.561, 21.572], [2.59, 6.247, 21.646], [8.37, 9.858, 23.672], [0.149, 6.36, 22.605], [0.148, 9.858, 22.614], [6.174, 8.114, 22.573], [0.862, 4.608, 24.379], [4.197, 4.637, 21.619], [4.169, 1.108, 21.635], [6.28, 6.257, 17.974], [8.946, 4.605, 19.461], [3.389, 5.056, 17.691], [10.199, 2.62, 15.592], [9.587, 8.113, 23.314], [8.826, 7.959, 19.477], [3.229, 4.614, 23.491], [2.011, 6.777, 17.893], [10.092, 6.168, 19.766], [3.044, 8.116, 19.984], [6.732, 2.402, 16.892], [8.214, 4.126, 15.117], [3.079, 8.286, 16.794], [5.198, 9.858, 21.029], [0.861, 1.113, 24.388], [9.164, 1.332, 19.659], [7.563, 6.249, 19.895], [5.607, 3.432, 14.288], [6.788, 8.156, 18.604], [1.9, 2.86, 23.539], [0.86, 8.107, 24.386], [9.213, 1.596, 17.684], [6.415, 9.999, 17.988], [2.28, 4.671, 19.466], [8.031, 10.057, 19.625], [5.478, 1.207, 18.66], [9.355, 7.565, 17.587], [0.325, 4.546, 15.522], [8.646, 8.805, 14.798], [7.525, 2.767, 19.89], [0.435, 0.978, 16.355], [1.517, 1.845, 17.731], [1.774, 9.62, 13.832], [4.599, 1.349, 15.654], [1.318, 8.309, 15.666], [10.128, 6.237, 15.23], [4.59, 9.626, 17.299], [7.44, 4.403, 18.053], [4.401, 6.871, 17.458], [9.948, 7.994, 15.913], [10.293, 3.168, 19.814], [4.855, 6.65, 14.556], [5.742, 3.124, 18.375], [10.105, 9.91, 16.728], [0.202, 0.409, 14.245], [5.66, 8.757, 12.937], [0.868, 4.184, 13.736], [9.457, 0.646, 13.686], [3.56, 8.865, 14.681], [9.806, 4.404, 17.396], [8.044, 9.98, 15.211], [8.424, 3.188, 16.632]]}, "run_times": ["melt and quench of 2 cells with the learned potential PET-MAD, 64 runs (170 atoms): 2,084 to 5,626 s each on 4 vCPUs (AMD EPYC, Intel Xeon).", "r²SCAN relaxation, 126 runs (170 atoms): 123 to 1,141 s each on 16 vCPUs (AMD EPYC, Intel Xeon).", "HSE06 single point, 4 runs (170 atoms): 560 to 1,243 s each on 16 vCPUs (Intel Xeon)."]}